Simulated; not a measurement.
{"formula": "Ca4AuZn3", "space_group": "Pmm2", "property": "Mössbauer parameters", "of": {"nucleus": "197Au"}, "method": {"name": "r²SCAN", "program": "dft", "known_error": "Those of linear gold(I) were 11 to 38% too small, and those of square-planar gold(III) up to 1.9 mm/s off, most of all where the measured one is near zero."}, "notes": ["Spin–orbit coupling is left out, which can move the gradients at and beside Au. In our tests it moved some heavy elements' by next to nothing, and Bi's in Bi₂Se₃ by over half.", "Where the asymmetry is near 1, the signs and Vzz's axis say little.", "The line was fitted to shifts from −1.47 to +2.45 mm/s, so one outside that range may be further off."], "structure": {"cell": {"a": 4.237, "b": 4.393, "c": 11.143}, "sites": [["Ca", "1a", 0, 0, 0], ["Ca", "1b", 0, 0.5, 0.2941], ["Ca", "1c", 0.5, 0, 0.5078], ["Ca", "1d", 0.5, 0.5, 0.7927], ["Au", "1a", 0, 0, 0.7164], ["Zn", "1b", 0, 0.5, 0.5841], ["Zn", "1c", 0.5, 0, 0.2104], ["Zn", "1d", 0.5, 0.5, 0.0871]], "relaxed_in": "r²SCAN", "starting_structure": "a calculated one from the Alexandria database"}, "values": {"sites": {"Au": {"isomer_shift_mm_per_s": null, "quadrupole_splitting_mm_per_s": 1.9, "Vzz_1e21_V_per_m2": 15.9, "asymmetry": 0.89, "Vzz_axis": "along a"}}}, "ground_state": {"method": "r²SCAN", "program": "dft", "energy_above_hull_meV_per_atom": 20, "magnetic_order": "none"}, "notes_on_the_results": {"notes": ["The parameters are for atoms at rest. Velocities are for the γ ray of 77.3 keV. The splitting has the sign of eQVzz, for the ground level's tabulated quadrupole moment Q of +547 mb (Stone, IAEA, INDC(NDS)-0833, 2021).", "At Au the isomer shift comes out as +6.36 mm/s.", "By Löwdin's projections in the DFT code, Au's d orbitals hold 9.72 electrons, and dxy + dx²−y² − (dxz + dyz)/2 − dz² is −0.01, with z along the axis of Vzz. These counts move charge from anions to cations, so they compare only between sites with like neighbours, and to about 0.03 electron. A positive imbalance makes Vzz more positive, but uneven p orbitals, which aren't counted, often outweigh it.", "The isomer shift is against a source in Pt, from the density at the nucleus by a straight line that is fitted to the measured shifts of 12 sites. It misses those by nearly a fifth of their range, so the shift isn't given as a value."]}, "run_times": {"this_property": ["r²SCAN single point with electric field gradients (8 atoms, 1,920 k-points): 3.2 min on 4 vCPUs (Intel Xeon).", "r²SCAN single point with electric field gradients on a coarser k-mesh as a check (8 atoms, 880 k-points): 1.8 min on 4 vCPUs (Intel Xeon).", "r²SCAN single point (8 atoms, 432 k-points): 38 s on 4 vCPUs (AMD EPYC).", "Together these used 23 vCPU-minutes."]}}